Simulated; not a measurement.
{"material": "ScAu on diamond(111)", "family": "contacts to diamond", "design": {"semiconductor": "diamond", "face": "(111)", "contact": "ScAu", "termination": null}, "name": "ScAu on diamond(111)", "semiconductor": "diamond", "semiconductor_face": "(111)", "contact": "ScAu", "contact_structure": "relaxed from COD 1510291", "contact_space_group": "Pm-3m", "spin": "none, so any magnetic order is left out", "terminating_element": null, "segregated_element": null, "method": "Periodic cells of alternating semiconductor and contact, each with two interfaces and its own orientation of the contact, which takes the strain. The learned potential PET-MAD chose each cell's endings and arrangement. Our DFT code then relaxed all but the semiconductor's middle in r²SCAN (PAW, 480 eV). A barrier joins r²SCAN's Fermi level to the bulk's HSE06 band edges through the electrostatic potential in that middle, with spin–orbit coupling in the valence edge. It and the interface energy are means of the cell's two interfaces. The interface energy is against the bulk semiconductor and the strained contact, whose strain energy is the learned potential's, at the chemical potentials given, which are in the middle of any range that is left free, and against the pure element for any added atoms. That with no reservoir has each cell at the potentials that favour it least, of those that the two crystals allow. A relaxation has settled once its forces are under 0.12 eV/Å and the next step promises under 0.03 eV, or once they are under 0.35 eV/Å and two steps have gained under 0.03 eV.", "check_against_measurements": {"summary": "This method failed its comparison with measurements on such contacts. Against published hole barriers of 38 contacts on bare or terminated diamond, it was 0.62 eV off (root mean square), and 0.31 eV too high on average. The difference between two contacts or terminations was 0.66 eV off, which ties with the 0.67 eV of predicting none. Compounds and interface energies are unchecked. That comparison came before terminated faces were made to keep their order, and a rerun of most of those cases was no better. The calculated gap is 5.30 eV, against a measured 5.47 (as quoted by Baumann and Nemanich, Journal of Applied Physics 83, 2072, 1998). So these values are this method's, and aren't known to be a real contact's.", "properties": {}}, "notes": ["every interface is clean and at 0 K; the search lets the outer 3 to 4 Å of each crystal mix, which for a reactive metal can take up most or all of the contact, as that may be only 11 Å thick", "the search is short and can miss the lowest arrangement, and the barriers have no image lowering or band bending", "the k-mesh is shifted to leave out the zone's centre, so states at a band's very edge aren't sampled; a negative barrier means that the Fermi level lies in the band, and its size is rough", "VASP supplied the band edges' small steps from the k-mesh to the true extrema, and the spin–orbit shift"], "electron_barrier_eV": 4.04, "hole_barrier_eV": 1.26, "hse06_band_gap_eV": 5.3, "interface_energy_J_per_m2": 2.67, "interface_energy_with_no_reservoir_J_per_m2": 2.99, "values_are": "means over the cells", "cells_without_a_result": 0, "barrier_standard_error_eV": 0.1, "barrier_standard_error_is": "from the 0.14 eV by which such a contact's cells usually scatter", "chemical_potentials_against_the_elements_eV": {"C": 0.0, "Sc": -0.88, "Au": -0.88}, "cells": [{"contact_face": "(111)", "contact_strains_percent": [5.2, 5.2], "area_angstrom2": 22.0, "formula": "C80Au6Sc7", "electron_barrier_eV": 4.06, "hole_barrier_eV": 1.24, "interface_energy_J_per_m2": 2.64, "k_mesh": [6, 6, 1], "largest_force_eV_per_angstrom": 0.213, "relaxation_settled": true, "thickest_mixed_layer_angstrom": 0.0, "contact_atoms": 13, "contact_atoms_over_3.6_angstrom_from_the_semiconductors": 7, "structure_from_the_learned_potential": {"lattice_angstrom": [[5.035, 0.0, 0.0], [-2.518, 4.361, 0.0], [-1.514, 0.575, 32.592]], "species": ["Au", "Au", "Sc", "Sc", "C", "C", "C", "C", "C", "C", "C", "C", "C", "C", "C", "C", "C", "C", "C", "C", "C", "C", "C", "C", "C", "C", "C", "C", "C", "C", "C", "C", "C", "C", "C", "C", "C", "C", "C", "C", "C", "C", "C", "C", "C", "C", "C", "C", "C", "C", "C", "C", "C", "C", "C", "C", "C", "C", "C", "C", "C", "C", "C", "C", "C", "C", "C", "C", "C", "C", "C", "C", "C", "C", "C", "C", "C", "C", "C", "C", "C", "C", "C", "C", "Sc", "Sc", "Au", "Au", "Sc", "Au", "Sc", "Au", "Sc"], "cartesian_positions_angstrom": [[0.207, 4.248, -14.697], [3.764, 2.191, -12.94], [1.236, 0.744, -12.452], [1.253, 3.64, -12.208], [-2.5, 4.367, -10.525], [-0.014, 4.368, -10.524], [1.258, 2.165, -10.526], [3.779, 2.175, -10.522], [-0.008, 2.901, -10.052], [2.525, 2.9, -10.052], [3.78, 0.73, -10.052], [1.261, 0.728, -10.029], [-0.001, 2.904, -8.472], [1.259, 0.724, -8.464], [3.78, 0.725, -8.474], [2.519, 2.908, -8.471], [1.258, 3.631, -7.974], [-1.258, 3.63, -7.968], [0.002, 1.453, -7.964], [2.521, 1.453, -7.965], [-1.259, 3.632, -6.421], [-0.001, 1.451, -6.419], [1.26, 3.634, -6.423], [2.518, 1.452, -6.417], [-1.258, 2.178, -5.906], [1.257, 2.178, -5.911], [-0.001, 4.359, -5.91], [0.001, -0.001, -5.909], [-1.254, 2.182, -4.366], [1.265, 2.183, -4.369], [2.522, -0.002, -4.371], [0.0, -0.006, -4.372], [1.257, 0.722, -3.858], [0.005, 2.907, -3.85], [3.783, 0.724, -3.86], [2.524, 2.909, -3.855], [1.259, 0.727, -2.313], [0.0, 2.907, -2.313], [3.777, 0.727, -2.313], [2.518, 2.907, -2.313], [2.518, 1.454, -1.799], [1.259, 3.634, -1.799], [0.0, 1.454, -1.799], [-1.259, 3.634, -1.799], [2.518, 1.454, -0.257], [1.259, 3.634, -0.257], [0.0, 1.454, -0.257], [-1.259, 3.634, -0.257], [-1.259, 2.18, 0.257], [-2.518, 4.361, 0.257], [1.259, 2.18, 0.257], [0.0, 4.361, 0.257], [-1.259, 2.18, 1.799], [-2.518, 4.361, 1.799], [1.259, 2.18, 1.799], [0.0, 4.361, 1.799], [0.0, 2.907, 2.313], [1.259, 0.727, 2.313], [2.518, 2.907, 2.313], [3.777, 0.727, 2.313], [0.005, 2.905, 3.854], [1.267, 0.726, 3.851], [2.524, 2.91, 3.852], [3.781, 0.726, 3.856], [2.525, 1.455, 4.364], [1.263, 3.635, 4.362], [0.004, 1.45, 4.363], [-1.254, 3.634, 4.369], [0.01, 1.45, 5.911], [2.527, 1.45, 5.912], [1.267, 3.631, 5.91], [-1.248, 3.631, 5.912], [3.785, 2.178, 6.422], [0.009, 4.355, 6.419], [1.269, 2.18, 6.409], [-2.507, 4.355, 6.423], [1.268, 2.181, 7.978], [5.044, 0.0, 8.003], [3.788, 2.17, 8.005], [2.536, -0.004, 8.003], [3.788, 0.72, 8.466], [0.021, 2.892, 8.481], [2.516, 2.897, 8.477], [1.271, 0.742, 8.479], [-1.245, 3.641, 10.162], [1.273, 2.209, 10.412], [3.788, 0.74, 10.905], [1.238, 0.487, 12.654], [3.767, 1.872, 13.412], [1.247, 3.273, 14.09], [1.259, 0.43, 15.274], [3.83, 1.851, 16.457], [1.273, 3.332, 17.135]]}, "structure_relaxed_in_r2scan": {"lattice_angstrom": [[5.035, 0.0, 0.0], [-2.518, 4.361, 0.0], [-1.422, 0.54, 32.399]], "species": ["Au", "Au", "Sc", "Sc", "C", "C", "C", "C", "C", "C", "C", "C", "C", "C", "C", "C", "C", "C", "C", "C", "C", "C", "C", "C", "C", "C", "C", "C", "C", "C", "C", "C", "C", "C", "C", "C", "C", "C", "C", "C", "C", "C", "C", "C", "C", "C", "C", "C", "C", "C", "C", "C", "C", "C", "C", "C", "C", "C", "C", "C", "C", "C", "C", "C", "C", "C", "C", "C", "C", "C", "C", "C", "C", "C", "C", "C", "C", "C", "C", "C", "C", "C", "C", "C", "Sc", "Sc", "Au", "Au", "Sc", "Au", "Sc", "Au", "Sc"], "cartesian_positions_angstrom": [[0.194, 4.268, -14.625], [3.775, 2.188, -12.987], [1.244, 0.739, -12.403], [1.246, 3.647, -12.155], [-2.502, 4.366, -10.522], [-0.015, 4.37, -10.522], [1.27, 2.166, -10.524], [3.787, 2.175, -10.52], [0.0, 2.9, -10.046], [2.536, 2.902, -10.046], [3.78, 0.734, -10.042], [1.262, 0.726, -10.02], [-0.001, 2.902, -8.472], [1.258, 0.726, -8.463], [3.78, 0.724, -8.47], [2.524, 2.902, -8.471], [1.261, 3.63, -7.972], [-1.256, 3.632, -7.964], [0.001, 1.45, -7.96], [2.521, 1.449, -7.967], [-1.255, 3.633, -6.418], [0.005, 1.456, -6.414], [1.263, 3.635, -6.424], [2.524, 1.458, -6.421], [-1.254, 2.181, -5.905], [1.266, 2.183, -5.908], [0.005, 4.364, -5.913], [0.004, -0.001, -5.909], [-1.251, 2.183, -4.362], [1.264, 2.184, -4.366], [2.521, 0.004, -4.369], [0.006, 0.003, -4.366], [1.264, 0.731, -3.855], [0.007, 2.913, -3.854], [3.781, 0.728, -3.855], [2.524, 2.91, -3.855], [1.259, 0.727, -2.313], [0.0, 2.907, -2.313], [3.777, 0.727, -2.313], [2.518, 2.907, -2.313], [2.518, 1.454, -1.799], [1.259, 3.634, -1.799], [0.0, 1.454, -1.799], [-1.259, 3.634, -1.799], [2.518, 1.454, -0.257], [1.259, 3.634, -0.257], [0.0, 1.454, -0.257], [-1.259, 3.634, -0.257], [-1.259, 2.18, 0.257], [-2.518, 4.361, 0.257], [1.259, 2.18, 0.257], [0.0, 4.361, 0.257], [-1.259, 2.18, 1.799], [-2.518, 4.361, 1.799], [1.259, 2.18, 1.799], [0.0, 4.361, 1.799], [0.0, 2.907, 2.313], [1.259, 0.727, 2.313], [2.518, 2.907, 2.313], [3.777, 0.727, 2.313], [0.0, 2.906, 3.857], [1.258, 0.727, 3.856], [2.52, 2.91, 3.855], [3.782, 0.728, 3.853], [2.52, 1.454, 4.363], [1.259, 3.636, 4.37], [0.002, 1.454, 4.374], [-1.257, 3.634, 4.368], [-0.001, 1.454, 5.921], [2.519, 1.454, 5.909], [1.261, 3.638, 5.917], [-1.257, 3.633, 5.916], [3.774, 2.179, 6.423], [-0.001, 4.365, 6.423], [1.262, 2.183, 6.413], [-2.513, 4.361, 6.426], [1.26, 2.181, 7.969], [5.028, 0.005, 7.998], [3.783, 2.167, 7.998], [2.528, 0.006, 7.996], [3.778, 0.722, 8.471], [0.018, 2.901, 8.475], [2.508, 2.897, 8.472], [1.26, 0.75, 8.472], [-1.258, 3.652, 10.093], [1.26, 2.195, 10.367], [3.773, 0.738, 10.942], [1.245, 0.466, 12.586], [3.763, 1.922, 13.474], [1.24, 3.356, 13.804], [1.238, 0.533, 15.186], [3.821, 1.902, 16.651], [1.292, 3.376, 16.896]]}}, {"contact_face": "(111)", "contact_strains_percent": [5.2, 5.2], "area_angstrom2": 22.0, "formula": "C72Au6Sc7", "electron_barrier_eV": 4.02, "hole_barrier_eV": 1.27, "interface_energy_J_per_m2": 2.7, "k_mesh": [6, 6, 1], "largest_force_eV_per_angstrom": 0.219, "relaxation_settled": true, "thickest_mixed_layer_angstrom": 0.0, "contact_atoms": 13, "contact_atoms_over_3.6_angstrom_from_the_semiconductors": 7, "structure_from_the_learned_potential": {"lattice_angstrom": [[5.035, 0.0, 0.0], [-2.518, 4.361, 0.0], [0.747, -2.056, 30.687]], "species": ["Au", "Au", "Sc", "Sc", "C", "C", "C", "C", "C", "C", "C", "C", "C", "C", "C", "C", "C", "C", "C", "C", "C", "C", "C", "C", "C", "C", "C", "C", "C", "C", "C", "C", "C", "C", "C", "C", "C", "C", "C", "C", "C", "C", "C", "C", "C", "C", "C", "C", "C", "C", "C", "C", "C", "C", "C", "C", "C", "C", "C", "C", "C", "C", "C", "C", "C", "C", "C", "C", "C", "C", "C", "C", "C", "C", "C", "C", "Sc", "Sc", "Au", "Au", "Sc", "Au", "Sc", "Au", "Sc"], "cartesian_positions_angstrom": [[3.895, 0.552, -12.686], [2.499, 2.882, -10.904], [-0.013, 1.443, -10.304], [2.494, -0.014, -10.27], [1.255, 0.711, -8.469], [3.777, 0.716, -8.471], [0.004, 2.89, -8.47], [2.52, 2.895, -8.469], [1.266, 3.621, -7.996], [2.517, 1.447, -7.998], [-1.26, 3.613, -7.995], [0.003, 1.437, -7.978], [2.517, 1.444, -6.417], [-1.262, 3.627, -6.417], [1.259, 3.626, -6.415], [0.001, 1.446, -6.418], [1.262, 2.174, -5.911], [-0.001, 4.351, -5.916], [2.516, 4.351, -5.909], [3.775, 2.172, -5.91], [1.26, 2.174, -4.364], [2.522, -0.003, -4.367], [0.007, -0.003, -4.364], [-1.251, 2.172, -4.363], [1.264, 0.722, -3.851], [0.004, 2.903, -3.852], [3.782, 0.719, -3.851], [2.523, 2.901, -3.857], [1.259, 0.727, -2.313], [0.0, 2.907, -2.313], [3.777, 0.727, -2.313], [2.518, 2.907, -2.313], [2.518, 1.454, -1.799], [1.259, 3.634, -1.799], [0.0, 1.454, -1.799], [-1.259, 3.634, -1.799], [2.518, 1.454, -0.257], [1.259, 3.634, -0.257], [0.0, 1.454, -0.257], [-1.259, 3.634, -0.257], [-1.259, 2.18, 0.257], [-2.518, 4.361, 0.257], [1.259, 2.18, 0.257], [0.0, 4.361, 0.257], [-1.259, 2.18, 1.799], [-2.518, 4.361, 1.799], [1.259, 2.18, 1.799], [0.0, 4.361, 1.799], [0.0, 2.907, 2.313], [1.259, 0.727, 2.313], [2.518, 2.907, 2.313], [3.777, 0.727, 2.313], [-0.003, 2.903, 3.849], [1.258, 0.72, 3.847], [2.512, 2.901, 3.856], [3.774, 0.719, 3.857], [0.001, 1.449, 4.364], [-1.264, 3.627, 4.364], [2.515, 1.449, 4.366], [1.255, 3.626, 4.366], [1.25, 3.633, 5.911], [2.511, 1.445, 5.911], [-0.008, 1.448, 5.909], [-1.267, 3.63, 5.912], [-0.006, 4.357, 6.42], [1.254, 2.177, 6.414], [2.508, 4.358, 6.416], [-1.267, 2.173, 6.413], [1.258, 2.184, 7.979], [2.51, 4.37, 7.998], [-1.262, 2.177, 7.996], [2.515, 0.003, 8.001], [3.77, 0.73, 8.47], [0.001, 2.902, 8.478], [1.253, 0.734, 8.48], [2.517, 2.913, 8.476], [-1.227, 3.639, 10.288], [1.28, 2.182, 10.311], [3.796, 0.739, 10.932], [2.412, 3.051, 12.699], [-0.247, 1.517, 13.422], [2.176, 0.013, 14.378], [2.269, 2.953, 15.35], [-0.167, 1.532, 16.331], [2.277, 0.033, 17.278]]}, "structure_relaxed_in_r2scan": {"lattice_angstrom": [[5.035, 0.0, 0.0], [-2.518, 4.361, 0.0], [1.058, -2.131, 30.41]], "species": ["Au", "Au", "Sc", "Sc", "C", "C", "C", "C", "C", "C", "C", "C", "C", "C", "C", "C", "C", "C", "C", "C", "C", "C", "C", "C", "C", "C", "C", "C", "C", "C", "C", "C", "C", "C", "C", "C", "C", "C", "C", "C", "C", "C", "C", "C", "C", "C", "C", "C", "C", "C", "C", "C", "C", "C", "C", "C", "C", "C", "C", "C", "C", "C", "C", "C", "C", "C", "C", "C", "C", "C", "C", "C", "C", "C", "C", "C", "Sc", "Sc", "Au", "Au", "Sc", "Au", "Sc", "Au", "Sc"], "cartesian_positions_angstrom": [[3.734, 0.666, -12.599], [2.495, 2.888, -10.984], [0.001, 1.461, -10.292], [2.51, 0.002, -10.184], [1.254, 0.734, -8.474], [3.781, 0.729, -8.473], [0.004, 2.904, -8.473], [2.527, 2.913, -8.465], [1.271, 3.632, -7.997], [2.521, 1.466, -7.997], [-1.261, 3.634, -7.995], [0.0, 1.456, -7.974], [2.514, 1.455, -6.422], [-1.267, 3.629, -6.421], [1.259, 3.631, -6.422], [-0.004, 1.452, -6.416], [1.257, 2.18, -5.913], [-0.005, 4.358, -5.924], [2.514, 4.359, -5.911], [3.771, 2.178, -5.913], [1.253, 2.175, -4.366], [2.516, -0.004, -4.375], [-0.004, -0.003, -4.364], [-1.264, 2.179, -4.366], [1.258, 0.721, -3.856], [-0.004, 2.906, -3.856], [3.77, 0.724, -3.856], [2.512, 2.903, -3.855], [1.259, 0.727, -2.313], [0.0, 2.907, -2.313], [3.777, 0.727, -2.313], [2.518, 2.907, -2.313], [2.518, 1.454, -1.799], [1.259, 3.634, -1.799], [0.0, 1.454, -1.799], [-1.259, 3.634, -1.799], [2.518, 1.454, -0.257], [1.259, 3.634, -0.257], [0.0, 1.454, -0.257], [-1.259, 3.634, -0.257], [-1.259, 2.18, 0.257], [-2.518, 4.361, 0.257], [1.259, 2.18, 0.257], [0.0, 4.361, 0.257], [-1.259, 2.18, 1.799], [-2.518, 4.361, 1.799], [1.259, 2.18, 1.799], [0.0, 4.361, 1.799], [0.0, 2.907, 2.313], [1.259, 0.727, 2.313], [2.518, 2.907, 2.313], [3.777, 0.727, 2.313], [0.006, 2.909, 3.856], [1.263, 0.729, 3.856], [2.523, 2.907, 3.855], [3.779, 0.731, 3.856], [0.004, 1.455, 4.364], [-1.254, 3.635, 4.369], [2.52, 1.456, 4.373], [1.265, 3.637, 4.367], [1.266, 3.64, 5.914], [2.526, 1.455, 5.92], [0.004, 1.455, 5.909], [-1.255, 3.636, 5.919], [0.007, 4.363, 6.421], [1.263, 2.183, 6.414], [2.522, 4.367, 6.42], [-1.25, 2.18, 6.422], [1.259, 2.18, 7.973], [2.506, 4.368, 7.996], [-1.26, 2.17, 7.996], [2.521, 0.004, 7.996], [3.77, 0.726, 8.47], [0.006, 2.902, 8.475], [1.256, 0.734, 8.477], [2.515, 2.908, 8.471], [-1.261, 3.627, 10.186], [1.251, 2.171, 10.293], [3.791, 0.751, 10.987], [2.531, 2.993, 12.604], [-0.158, 1.456, 13.519], [2.393, 0.006, 13.83], [2.36, 2.932, 15.205], [-0.126, 1.524, 16.602], [2.407, 0.067, 16.898]]}}], "notes_on_the_results": {"notes": ["the search could add or remove atoms at the chemical potentials given, as if from a reservoir, and the interface energy includes what that gained; had the two crystals been their only source, with pure elements left over, the same cells would give 2.99 J/m², or less if those elements reacted in turn"]}, "run_times": ["structure search with the learned potential PET-MAD, 2 runs (85 to 93 atoms): 440 to 444 s each on 16 vCPUs (Intel Xeon).", "r²SCAN relaxation in our DFT code, 2 runs (85 to 93 atoms): 150 to 594 s each on 16 vCPUs (AMD EPYC, Intel Xeon).", "r²SCAN single point in our DFT code (93 atoms): 96 s on 16 vCPUs (AMD EPYC).", "r²SCAN single point in our DFT code (85 atoms): 122 s on 16 vCPUs (Intel Xeon)."]}